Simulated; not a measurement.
{"reaction": "W(OMe)5 → WH(OMe)4 + HCHO", "what": "β-Hydride elimination from OMe in pentamethoxotungsten, in the gas", "ligands": {"OMe": "methoxo"}, "about": "Each species is calculated as one uncharged molecule in vacuum, in its lowest form found, whatever its form in a real solid, liquid or vapour. Molecules are chosen to fill series, and some have never been made.", "series": ["β-Hydride elimination from OMe in M(OMe)5, in the gas", "β-Hydride elimination from X in WX5, in the gas"], "method": {"program": "The DFT code, in Gaussian basis sets, with all electrons and scalar relativity (X2C).", "structures": "Shapes, conformers and spins were searched with the learned potential OrbMol-v2. The lowest few of each spin were then relaxed in PBE0-D3(BJ), which also gave the harmonic vibrations. That used x2c-TZVPPall on C and H, and the energies' basis on other atoms.", "energies": "Single points on those structures, each with a search for lower electronic states, in x2c-TZVPPall (quadruple zeta from K on) with added diffuse functions, and with no counterpoise correction. Open shells are unrestricted, and so is a singlet where that lowers it. Each species has the spin that is lowest in ωB97M-V, which is the main method. ωB97M(2) is a double hybrid. Its second-order term can fail badly for a partly filled d shell, above all in the first row.", "thermal_terms": "An ideal gas at 1 bar, of rigid rotors with PBE0-D3(BJ)'s unscaled harmonic vibrations. The entropy of modes under about 100 cm⁻¹ is damped by Grimme's formula. Only one conformer counts, so entropies and free energies of floppy molecules are rough. All the methods share these terms, and the spin–orbit shift.", "charges_and_bond_orders": "Intrinsic charges and spin populations come from the DFT code's own form of intrinsic atomic orbitals, and bond orders are Wiberg–Mayer indices in similar orbitals.", "spin_orbit_coupling": "Its shift is that of self-consistent two-component PBE0, in a triple-zeta basis with spin–orbit core potentials on heavy atoms. A light degenerate radical has its first-order lowering instead, and a free F, Cl or Br atom has its hydride's shift plus that lowering (an atom's from the DFT code's built-in PBE atom)."}, "check_against_measurements": "This kind of step is unchecked, as the check had no such case. On 16 measured enthalpies of reductive elimination (of H2, CH4, SiH4 or a halogen, mostly from groups 13 and 14), ωB97M-V is off by a mean of 11 kJ/mol (3.7%), and passes the marks that were set beforehand.", "check_of_the_search": "Of 139 random reactions that were searched again, with 2.5 times the effort and other random starts, 0 of 263 species and 2 of 32 saddles came out over 4 kJ/mol lower. The largest fall in a barrier was 41 kJ/mol (13%). The reaction enthalpies moved by a mean of 0.1 kJ/mol (0.04%). That leaves out 1 whose repeat hadn't ended.", "doubts": ["Some of these results are doubtful; see the notes after them."], "products_less_reactants": {"enthalpy_at_298_K_kJ_per_mol": {"ωB97M-V": 194.1, "PBE0-D3(BJ)": 203.0, "r²SCAN-D4": 206.2, "ωB97M(2)": 199.6}, "agreement": "The 4 values agree on its sign. They span 12 kJ/mol, or 6% of ωB97M-V's.", "no_value": {"CCSD(T)": "A run failed, or lacked memory."}, "its_parts_kJ_per_mol": {"ωB97M-V electronic energy": 213.4, "spin–orbit shift": 0.2, "PBE0-D3(BJ) zero-point energy": -21.8, "heating to 298 K": 2.4}, "PBE0-D3(BJ)_entropy_at_298_K_J_per_mol_K": 166, "ωB97M-V_Gibbs_energy_at_1_bar_kJ_per_mol": {"298 K": 145, "500 K": 110, "700 K": 76}, "D3(BJ)_dispersion's_part_of_PBE0's_value_kJ_per_mol": 10.1}, "barrier": {"path": "One step, in the reactant's spin, in which a hydrogen moves from the ligand's β carbon to the centre, through a four-membered ring. No other mechanism was searched, and one may be faster.", "search": "It's the lowest found in 48 tries with the learned potential OrbMol-v2, refined in PBE0-D3(BJ). It was followed downhill to both sides in PBE0-D3(BJ) too.", "check_against_measurements": "This reaction counts as unchecked, as the check had too few cases like it. A check on 9 measured activation energies (of β-hydride elimination from alkyls of B, Al and Ga, and of the decay of SiH4, Si2H6 and GeH4) missed its marks, as only 5 gave a saddle in PBE0. With ωB97M-V added for such saddles, 9 of the same cases give one, and ωB97M-V is off by a mean of 10 kJ/mol (6.3%), and most on Si2H6, whose saddle lies under its products. Its changes between like molecules are 83% off, and too few are clear for a verdict.", "from_the_separate_reactants_to_the_saddle_without_tunnelling": {"enthalpy_at_298_K_kJ_per_mol": {"ωB97M-V": 203.7, "PBE0-D3(BJ)": 180.2, "r²SCAN-D4": 148.1, "ωB97M(2)": 193.5}, "agreement": "The 4 values agree on its sign. They span 56 kJ/mol, or 27% of ωB97M-V's.", "no_value": {"CCSD(T)": "Its runs in the two bases took different reference determinants, or differ too much to be combined."}, "its_parts_kJ_per_mol": {"ωB97M-V electronic energy": 222.1, "spin–orbit shift": 1.2, "PBE0-D3(BJ) zero-point energy": -17.1, "heating to 298 K": -2.4}, "PBE0-D3(BJ)_entropy_at_298_K_J_per_mol_K": -19, "ωB97M-V_Gibbs_energy_at_1_bar_kJ_per_mol": {"298 K": 209, "500 K": 212, "700 K": 214}, "D3(BJ)_dispersion's_part_of_PBE0's_value_kJ_per_mol": -0.8}, "saddle_in_PBE0-D3(BJ)": {"imaginary_wavenumber_cm⁻¹": 867, "breaking": [{"bond": "C–H", "length_Å": 1.759, "order": 0.25}, {"bond": "W–O", "length_Å": 2.008, "order": 0.66}], "forming": [{"bond": "W–H", "length_Å": 1.812, "order": 0.55}], "moving_hydrogen's_intrinsic_charge_e": -0.16, "centre's_intrinsic_charge_e": 1.78, "atoms_Å": "W 0.000 0.000 0.000; C -0.966 2.871 0.362; O -0.014 1.881 0.104; H -1.338 3.293 -0.575; H -1.806 2.455 0.926; H -0.499 3.670 0.944; C 1.261 0.938 -2.588; O 1.182 0.141 -1.448; H 2.222 0.771 -3.079; H 1.173 1.994 -2.313; H 0.456 0.690 -3.288; C -1.155 -1.850 -1.613; O -0.488 -1.889 -0.475; H -1.188 -0.109 -1.365; H -2.167 -2.251 -1.631; H -0.591 -1.808 -2.543; C -2.791 -0.629 1.065; O -1.586 0.072 1.019; H -2.620 -1.703 0.942; H -3.466 -0.285 0.274; H -3.268 -0.452 2.032; C 1.463 -2.165 1.597; O 1.122 -0.855 1.236; H 2.543 -2.295 1.496; H 1.182 -2.336 2.639; H 0.950 -2.890 0.960"}}, "rates": {"method": "Transition-state theory for this one path, with no tunnelling or recrossing. It's capped where the step or its reverse would outrun the collisions of hard spheres 5 Å across. It's the forward rate alone, in the high-pressure limit, so a small molecule at a reactor's pressure can be far slower, and a surface far faster. The rates aren't checked against measurements, and an error of 10 kJ/mol changes one 8-fold at 300 °C. The methods share their entropies, whose error can be tenfold too, and isn't in the spread.", "200 °C": {"log10_of_the_rate_per_s": {"ωB97M-V": -10.4, "PBE0-D3(BJ)": -7.8, "r²SCAN-D4": -4.2, "ωB97M(2)": -9.3}, "spread_across_methods_in_powers_of_ten": 6.1, "in_ωB97M-V": {"set_by": "the saddle", "ΔH_kJ_per_mol": 204, "log10_of_the_prefactor_of_exp(−ΔH/RT)_per_s": 12.1}}, "300 °C": {"log10_of_the_rate_per_s": {"ωB97M-V": -6.3, "PBE0-D3(BJ)": -4.2, "r²SCAN-D4": -1.3, "ωB97M(2)": -5.4}, "spread_across_methods_in_powers_of_ten": 5.1, "in_ωB97M-V": {"set_by": "the saddle", "ΔH_kJ_per_mol": 204, "log10_of_the_prefactor_of_exp(−ΔH/RT)_per_s": 12.2}}, "400 °C": {"log10_of_the_rate_per_s": {"ωB97M-V": -3.5, "PBE0-D3(BJ)": -1.6, "r²SCAN-D4": 0.9, "ωB97M(2)": -2.7}, "spread_across_methods_in_powers_of_ten": 4.3, "in_ωB97M-V": {"set_by": "the saddle", "ΔH_kJ_per_mol": 204, "log10_of_the_prefactor_of_exp(−ΔH/RT)_per_s": 12.3}}}, "species": [{"species": "W(OMe)5", "name": "pentamethoxotungsten", "formula": "C5H15O5W", "spin": "doublet", "⟨S²⟩_in_ωB97M-V": 0.753, "starts_relaxed": {"by the learned potential": 40, "by DFT, until clearly higher": 1}, "in_PBE0-D3(BJ)": {"bonds_to_the_centre": [{"ligand": "OMe", "count": 1, "distances_Å": {"W–O": 1.94}, "bond_order": 0.79, "relaxed_force_constant_N_per_m": 326, "ligand's_intrinsic_charge_e": -0.42}, {"ligand": "OMe", "count": 2, "distances_Å": {"W–O": 1.886}, "bond_order": 0.92, "relaxed_force_constant_N_per_m": 393, "ligand's_intrinsic_charge_e": -0.35}, {"ligand": "OMe", "count": 1, "distances_Å": {"W–O": 1.858}, "bond_order": 0.95, "relaxed_force_constant_N_per_m": 390, "ligand's_intrinsic_charge_e": -0.32}, {"ligand": "OMe", "count": 1, "distances_Å": {"W–O": 1.926}, "bond_order": 0.81, "relaxed_force_constant_N_per_m": 351, "ligand's_intrinsic_charge_e": -0.39}], "angles_degrees": {"O–W–O": [88, 89, 90, 92, 93, 118, 120, 122, 175]}, "centre's_charge_e": {"intrinsic": 1.82, "Bader": 2.8}, "centre's_intrinsic_spin_population": 0.89, "dipole_moment_D": 1.16, "highest_filled_level_eV": -4.71, "orbital_gap_eV": 3.33, "zero_point_energy_kJ_per_mol": 551.0, "entropy_at_298_K_J_per_mol_K": 575, "strongest_harmonic_infrared_bands_[cm⁻¹,km/mol]": [[554, 213], [1092, 323], [1105, 630], [3002, 199], [3031, 251]], "atoms_Å": "W 0.000 0.000 0.000; C -1.371 2.407 -1.278; O -1.406 1.233 -0.516; H -2.084 3.132 -0.872; H -0.371 2.851 -1.279; H -1.658 2.199 -2.315; C 2.622 1.455 -0.081; O 1.233 1.389 -0.329; H 3.010 0.501 0.278; H 2.814 2.230 0.666; H 3.129 1.733 -1.008; C -1.505 -1.266 -2.278; O -0.439 -1.183 -1.364; H -2.209 -0.444 -2.123; H -2.022 -2.218 -2.141; H -1.109 -1.223 -3.295; C -1.893 0.532 2.279; O -0.770 -0.102 1.711; H -2.559 -0.231 2.689; H -2.428 1.125 1.535; H -1.562 1.180 3.094; C 1.359 -2.250 1.441; O 1.441 -1.111 0.633; H 2.342 -2.475 1.864; H 0.646 -2.100 2.260; H 1.032 -3.115 0.852"}}, {"species": "WH(OMe)4", "name": "hydridotetramethoxotungsten", "formula": "C4H13O4W", "spin": "doublet", "⟨S²⟩_in_ωB97M-V": 0.754, "starts_relaxed": {"by the learned potential": 32, "by DFT, until clearly higher": 4}, "in_PBE0-D3(BJ)": {"bonds_to_the_centre": [{"ligand": "H", "count": 1, "distances_Å": {"W–H": 1.694}, "bond_order": 0.85, "relaxed_force_constant_N_per_m": 236, "ligand's_intrinsic_charge_e": -0.2}, {"ligand": "OMe", "count": 1, "distances_Å": {"W–O": 1.852}, "bond_order": 0.99, "relaxed_force_constant_N_per_m": 411, "ligand's_intrinsic_charge_e": -0.29}, {"ligand": "OMe", "count": 1, "distances_Å": {"W–O": 1.943}, "bond_order": 0.79, "relaxed_force_constant_N_per_m": 320, "ligand's_intrinsic_charge_e": -0.42}, {"ligand": "OMe", "count": 1, "distances_Å": {"W–O": 1.868}, "bond_order": 0.96, "relaxed_force_constant_N_per_m": 363, "ligand's_intrinsic_charge_e": -0.31}, {"ligand": "OMe", "count": 1, "distances_Å": {"W–O": 1.912}, "bond_order": 0.85, "relaxed_force_constant_N_per_m": 373, "ligand's_intrinsic_charge_e": -0.38}], "angles_degrees": {"H–W–O": [86, 91, 111, 113], "O–W–O": [88, 89, 91, 94, 136, 174]}, "centre's_charge_e": {"intrinsic": 1.61, "Bader": 2.57}, "centre's_intrinsic_spin_population": 0.92, "dipole_moment_D": 2.76, "highest_filled_level_eV": -5.02, "orbital_gap_eV": 3.64, "zero_point_energy_kJ_per_mol": 459.1, "entropy_at_298_K_J_per_mol_K": 522, "strongest_harmonic_infrared_bands_[cm⁻¹,km/mol]": [[549, 152], [558, 157], [1107, 428], [1120, 315], [2996, 217]], "atoms_Å": "W 0.000 0.000 0.000; H 0.935 1.348 0.423; C -2.974 0.407 0.131; O -1.715 0.121 0.687; H -2.859 0.892 -0.841; H -3.546 -0.516 0.015; H -3.511 1.068 0.814; C -0.249 2.324 -2.026; O -0.509 1.031 -1.567; H 0.372 2.290 -2.928; H -1.188 2.824 -2.288; H 0.268 2.932 -1.277; C 0.823 -1.437 -2.503; O 0.909 -1.186 -1.122; H 0.252 -2.352 -2.678; H 0.342 -0.603 -3.018; H 1.834 -1.580 -2.891; C 0.696 -2.363 1.750; O 0.681 -0.990 1.487; H 1.029 -2.922 0.867; H 1.379 -2.574 2.576; H -0.303 -2.719 2.030"}}, {"species": "HCHO", "name": "formaldehyde", "formula": "CH2O", "smiles": "C=O", "spin": "singlet"}], "notes_on_the_results": {"doubts": ["Without the double hybrid the functionals' values of the barrier still span 56 kJ/mol, and no CCSD(T) decides between them."]}, "run_times": ["search over shapes, conformers and spins, with the learned potential OrbMol-v2, 3 runs (4 to 26 atoms): 12 to 187 s each on 4 vCPUs (AMD EPYC, Intel Xeon).", "PBE0-D3(BJ) relaxations and vibrations, in the DFT code (26 atoms): 643 s on 16 vCPUs (AMD EPYC).", "single points in four functionals, with PBE0's charges and bond orders, in the DFT code, 3 runs (26 atoms): 276 to 453 s each on 16 vCPUs (AMD EPYC).", "PBE0-D3(BJ) relaxation along soft imaginary modes, and vibrations, in the DFT code (26 atoms): 1,225 s on 16 vCPUs (AMD EPYC).", "PBE0-D3(BJ) relaxations and vibrations, in the DFT code (22 atoms): 2,231 s on 8 vCPUs (AMD EPYC).", "single points in four functionals, with PBE0's charges and bond orders, in the DFT code (22 atoms): 382 s on 8 vCPUs (AMD EPYC).", "PBE0-D3(BJ) relaxations and vibrations, in the DFT code (4 atoms): 8 s on 4 vCPUs (AMD EPYC).", "single points in four functionals, with PBE0's charges and bond orders, in the DFT code (4 atoms): 11 s on 4 vCPUs (AMD EPYC).", "PBE0 single points without and with spin–orbit coupling, in the DFT code, 3 runs (22 to 26 atoms): 151 to 528 s each on 8 vCPUs (AMD EPYC, Intel Xeon).", "CCSD(T), not tried on CPUs once it had given no value on a GPU, 2 runs: 1 to 5 s each on 4 vCPUs (AMD EPYC, Intel Xeon).", "CCSD(T) in a triple-zeta basis, and MP2 in a quadruple-zeta one, in the DFT code (22 atoms): 111 s on one H100.", "PBE0 single points without and with spin–orbit coupling, in the DFT code (4 atoms): 3 s on 4 vCPUs (AMD EPYC).", "CCSD(T) in a triple-zeta basis, and MP2 in a quadruple-zeta one, in the DFT code (4 atoms): 4 s on 4 vCPUs (AMD EPYC).", "search for the saddle point, with the learned potential OrbMol-v2 (26 atoms): 2,217 s on 4 vCPUs (AMD EPYC).", "PBE0-D3(BJ) saddle search and vibrations, in the DFT code (26 atoms): 2,834 s on 16 vCPUs (AMD EPYC).", "CCSD(T) in a triple-zeta basis, and MP2 in a quadruple-zeta one, in the DFT code (26 atoms): 369 s on one H200."]}